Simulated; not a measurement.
{"material": "amorphous Si₈₉B₁₁ oxynitride with 62% N", "family": "silicate glasses and oxynitrides", "design": {"base": "Si", "second": "B", "second_percent": 11, "third": null, "third_percent": 0, "fourth": null, "fourth_percent": 0, "nitrogen": 62}, "nominal_atomic_percent": {"B": 4.43, "N": 37.05, "O": 22.71, "Si": 35.82}, "method": "The learned potential PET-MAD-S 1.6 cooled 6 melts of about 98 atoms (starting temperature 4000 to 4300 K) at 110 to 120 K/ps, with its pressure corrected to DFT's, to 45% of their starting temperature, and then to 300 K in a few ps. r²SCAN+rVV10 then relaxed each glass's atoms and volume at 0 K. Springs kept the hot anions from pairing. So fast a quench leaves more disorder than a real glass has, and the composition may really crystallise or unmix. VASP then calculated the cells in r²SCAN+rVV10 at one k-point, without spin. A learned potential proposes how the ions follow a strain or a field, and directions in which it slides are pinned. That can leave one cell's modulus a fifth too high. The moduli are Voigt's averages, an upper bound. Neighbours are counted within 1.32 times the cation's usual distance to its three nearest anions, and their means are over the cations. The mean bond length averages each kind of bond's median. The formation energy is from the elements' crystals and molecules, with no correction. The electrons' responses are plain r²SCAN's. The spectrum is of independent electrons on a finer mesh, with the empty bands raised by HSE06's shift. Tauc's line is fitted where α is 30,000 to 200,000 per cm, and no gap is given where it ends well below the cells' lowest transitions. The index is at 633 nm, from ε∞ in a finite field, with that spectrum's dispersion.", "check_against_measurements": {"summary": "Against measurements on dense films and bulk glasses of oxides and oxynitrides, this method's mean error, and its root-mean-square error in a change, were: density 1% low and 5% (45 cases); Young's modulus 18% low and 21% (29 cases); index 1% high and 3% (34 cases); dielectric constant κ 3% low and 37% (76 cases); Tauc gap 13% low and 23% (31 cases, and 1 with no value). Over amorphous materials of all sorts, they were 1% high and 2% for 50 bond lengths, and 1% high and 13% for 53 coordination numbers. No formation energy or thermal conductivity was compared.", "properties": {"density": {"bar": "met", "least_change_taken_as_resolved": "12%"}, "Young's modulus": {"bar": "missed, with an error in a change of 21% (23% among films), against a bar of 11% and 64% for predicting no change", "least_change_taken_as_resolved": "26%"}, "refractive index": {"bar": "missed, with an error in a change of 4.1% among films, against a bar of 3.5% and 19% for predicting no change", "least_change_taken_as_resolved": "7%"}, "dielectric constant κ": {"bar": "missed, with an error in a change of 37% (45% among films), against a bar of 15% and 90% for predicting no change", "least_change_taken_as_resolved": "57%"}, "Tauc gap": {"bar": "missed, with an error in a change of 23%, against a bar of 9% and 39% for predicting no change", "least_change_taken_as_resolved": "26%"}, "mean bond length": {"bar": "missed, with an error in a change of 2.7% among films, against a bar of 2% and 22% for predicting no change", "least_change_taken_as_resolved": "4%"}, "mean coordination number": {"bar": "missed, with an error in a change of 13% (15% among films), against a bar of 10% and 69% for predicting no change", "least_change_taken_as_resolved": "17%"}}}, "density_g_per_cm3": {"mean": 2.817, "standard_error": 0.048, "cells": 6}, "youngs_modulus_gpa": {"mean": 188.298, "standard_error": 8.157, "cells": 6}, "refractive_index": {"mean": 1.836, "standard_error": 0.015, "cells": 4}, "static_dielectric_constant": {"mean": 6.657, "standard_error": 0.214, "cells": 4}, "tauc_gap_ev": {"mean": 4.878, "standard_error": 0.021, "cells": 4}, "mean_coordination": {"mean": 3.932, "standard_error": 0.019, "cells": 6}, "mean_bond_length_angstrom": {"mean": 1.685, "standard_error": 0.003, "cells": 6}, "formation_energy_ev_per_atom": {"mean": -1.657, "standard_error": 0.01, "cells": 6}, "neighbours": {"B": {"N": {"number": 2.231, "median_distance_angstrom": 1.456}, "O": {"number": 0.769, "median_distance_angstrom": 1.374}}, "N": {"B": {"number": 0.266, "median_distance_angstrom": 1.456}, "Si": {"number": 2.725, "median_distance_angstrom": 1.738}}, "O": {"B": {"number": 0.149, "median_distance_angstrom": 1.374}, "Si": {"number": 1.94, "median_distance_angstrom": 1.636}}, "Si": {"N": {"number": 2.815, "median_distance_angstrom": 1.738}, "O": {"number": 1.232, "median_distance_angstrom": 1.636}}}, "spectrum": {"note": "Near and below the gap it includes the defect states that so fast a quench leaves.", "photon_energy_ev": [3.9, 4.4, 4.9, 5.4, 5.9, 6.4, 6.9, 7.4, 7.9], "epsilon_2": [0.006, 0.029, 0.052, 0.143, 0.305, 0.578, 0.974, 1.415, 1.875]}, "notes_on_the_results": {"remarks": ["HSE06's highest filled and lowest empty levels at Γ, which may be a defect's, lie 4.07, 4.63, 4.47, 2.98 eV apart in the cells. It puts the six levels on each side of the gap 0.94 eV further apart, on average, than r²SCAN does.", "Tauc's line is fitted to the cells' mean r²SCAN spectrum of independent electrons, raised by that much, where α is 30,000 to 200,000 cm⁻¹. α first reaches 10,000 cm⁻¹ at 5.05 eV and 100,000 cm⁻¹ at 6.50 eV.", "The cells' own indices are 1.829, 1.801, 1.873, 1.841, and those cells' mean density is 2.787 g/cm³."]}, "run_times": ["melt and quench on the learned potential PET-MAD-S 1.6, 6 runs (97 to 102 atoms): 4,701 to 6,117 s each on 4 vCPUs (AMD EPYC).", "r²SCAN+rVV10 relaxation in VASP, 6 runs (97 to 102 atoms): 152 to 360 s each on 16 vCPUs (AMD EPYC, Intel Xeon).", "r²SCAN response to a field in VASP, 4 runs (97 to 99 atoms): 485 to 729 s each on 16 vCPUs (AMD EPYC, Intel Xeon).", "r²SCAN+rVV10 force constants in VASP, 4 runs (97 to 99 atoms): 386 to 609 s each on 16 vCPUs (AMD EPYC, Intel Xeon).", "r²SCAN+rVV10 elastic constants in VASP, 6 runs (97 to 102 atoms): 455 to 606 s each on 16 vCPUs (AMD EPYC, Intel Xeon).", "HSE06 levels in VASP, 4 runs (97 to 99 atoms): 71 to 121 s each on 16 vCPUs (AMD EPYC, Intel Xeon).", "r²SCAN optical spectrum in VASP, 4 runs (97 to 99 atoms): 333 to 438 s each on 16 vCPUs (AMD EPYC, Intel Xeon)."]}